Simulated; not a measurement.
{"formula": "CuScO2", "space_group": "R-3m", "property": "point defect", "of": {"defect": "Mg on Sc's site"}, "method": {"name": "HSE06 supercell at one k-point, with the atoms held where r²SCAN left them after a search in PBEsol, and corrected for its size", "program": "VASP 6.6.1, with our DFT code for the band gap and the permittivities, and pydefect 0.10.1 for the correction", "known_error": "Only two deep acceptors' levels were checked, which were 0.06 and 0.13 eV deeper than measured."}, "notes": ["Charges from +1 to −1 were calculated, in a supercell of 60 atoms whose images lie 9.6 Å apart. There, at one mean-value k-point, away from Γ, VASP relaxed six defect structures with PBEsol, and then, with r²SCAN, the best at each charge that the defect held. A relaxation stops, often at its first step in the second functional, once it is predicted to gain under 4 meV more in the first or 8 meV in the second, and that gain is counted. One that runs out of steps may have up to 50 meV left. The size correction (after Kumagai and Oba) uses a static permittivity of 8.0 to 14.8 by axis.", "Only the nearest neighbours are listed, so longer bonds may be left out.", "The remaining notes are on the crystal's structure and ground state.", "r²SCAN binds monovalent Cu in oxides too weakly against divalent Cu and the metal, by about 0.1 eV for each Cu atom in our test against measurement. So it makes Cu₂O unstable against CuO and Cu, though the real one is stable.", "r²SCAN puts Cu's and Ag's filled d levels too high, so such a compound's gap is typically 0.8 to 1.5 eV too narrow, and can close."], "caution": "Some of these results are doubtful; see the notes after them.", "values": {"host_band_gap_eV": 3.6, "stable_charges": [0, -1], "transition_levels": [{"charges": "0/-1", "above_valence_band_eV": null, "below_conduction_band_eV": null}]}, "structure": {"cell": {"a": 3.216, "c": 17.031}, "sites": [["Cu", "3a", 0, 0, 0], ["Sc", "3b", 0, 0, 0.5], ["O", "6c", 0, 0, 0.107]], "relaxed_in": "r²SCAN", "starting_structure": "a measured one from the Crystallography Open Database"}, "ground_state": {"method": "r²SCAN", "program": "our DFT code", "energy_above_hull_meV_per_atom": 12, "magnetic_order": "none"}, "notes_on_the_results": {"notes": ["VASP then ran HSE06 on two of the defect's structures and on the perfect cell, with the atoms held. Those are the states that were stable in r²SCAN or might become so, and the hybrid hasn't tested any other charge. The valence-band top is the perfect cell's highest level, moved by r²SCAN's step from its k-point to the true top, and the gap of 3.6 eV is HSE06's by our DFT code.", "A carrier is widely spread in the hybrid. In so small a cell its exchange with itself and the size correction then make its level too deep, so that isn't settled. In our tests such acceptors came out 0.15 to 0.35 eV deeper than measured.", "As the Fermi level rises through the gap, the defect's charge goes from 0 to −1. (0/−1) isn't settled, and came out 0.34 eV above the valence-band top and 3.26 eV below the conduction-band bottom. No positive state was found to be stable in the gap.", "Counting from the valence-band top, the study from r²SCAN's energies, in the same gap, has (0/−1) not settled.", "At a charge of −1, it has 6 O at 2.11 Å, where Sc had 6 O at 2.12 Å. At a charge of 0, with one unpaired electron and 50% of the atoms' spin on three Cu, it has 6 O at 2.12 Å, where Sc had 6 O at 2.12 Å.", "At a charge of 0 a carrier has a wide orbital, which in so small a cell gains up to 0.17 eV too much by exchange with itself, so it may be bound that much less.", "HSE06 often makes so wide a gap too narrow, by a few tenths of an eV or, in the widest, by over 2 eV, so levels may lie further from one edge or both than is given, and one just inside the true gap may be missed."]}, "run_times": {"this_property": ["Our DFT code, r²SCAN single point (4 atoms, 196 k-points): 3 s on 4 vCPUs (AMD EPYC).", "Our DFT code, HSE06 single point with band energies, 2 runs (4 atoms, 196 k-points): 7 s (bands at 1 k-point) and 23 s (bands at 3 k-points) on 16 vCPUs (AMD EPYC).", "Our DFT code, r²SCAN single point with band energies (4 atoms, 432 k-points, bands at 4 k-points): 3 s on 4 vCPUs (AMD EPYC).", "Our DFT code, r²SCAN DFPT Γ-point phonons, permittivity and Born charges with their ground state (4 atoms, 338 k-points, further k-points of its own for the field's response): 13 s on 4 vCPUs (AMD EPYC).", "pydefect, finite-size charge corrections, 6 runs: 2 to 3 s each on 4 vCPUs, summing to 14 s.", "Its runs, timed or not, include those on the perfect crystal, and the semilocal search for the defect's structures."]}}